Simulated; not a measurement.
{"formula": "V2NiPd", "space_group": "P4/mmm", "property": "magnetic ground state among collinear orders", "method": {"name": "r²SCAN", "program": "dft", "known_error": "On metals of V to Ni other than oxides and halides in our tests, it told rightly whether a magnet has a net moment or is an antiferromagnet in 82 of 96, made strong magnets' net moments 14% too large on average, and gave moments to 13 of 22 that have no magnetic order. Its competing phases and elements may have used any of our builds. Put on one zero, their energies agreed within 0.13 meV per atom in nine of ten, but about one magnetic run in fifty ended in another state."}, "notes": ["The moments are spins alone, and a site's is that within a sphere whose radius is about 0.4 of its atom's shortest bond.", "Plain r²SCAN's moments in the antiferromagnetic metals that we tested were about right where the measured ones are large, but 1 to 2 μB too high where those are about 2 μB or less. Plain r²SCAN also gives moments, small or large, to many metals that have no magnetic order."], "caution": "Some of these results are doubtful; see the notes after them.", "values": {"magnetic_order": "antiferromagnetic", "kind_of_order_is_decided_in_this_method": true, "net_moment_μB_per_formula_unit": 0.0, "site_moments_μB": {"V": [0.83, -0.83]}, "list_of_orders": [{"order": "the ground state's order (spins opposed in all of the V–V pairs at 2.57 Å and none at 3.85 Å)", "energy_meV_per_magnetic_atom": -12.7}, {"order": "spins opposed in all of the V–V pairs at 2.57 Å and all at 3.85 Å (0.5 μB on V)", "energy_meV_per_magnetic_atom": -3.6}, {"order": "no moments", "energy_meV_per_magnetic_atom": 0}]}, "structure": {"cell": {"a": 3.668, "c": 3.833}, "sites": [["V", "2e", 0, 0.5, 0.5], ["Ni", "1a", 0, 0, 0], ["Pd", "1c", 0.5, 0.5, 0]], "relaxed_in": "r²SCAN", "starting_structure": "a calculated one from the Alexandria database"}, "ground_state": {"method": "r²SCAN", "program": "dft", "energy_above_hull_meV_per_atom": 62}, "notes_on_the_results": {"notes": ["By their coarse meshes of k-points, the list's energies can be several meV off.", "Spins are opposed in all of the V–V pairs at 2.59 Å and in none at 3.67 Å. The spins form alternating (100) layers, 1.8 Å apart.", "This is the lowest state found from eight collinear starts. The list's distances and energies, per V, are from rougher runs with fewer k-points, on the structure relaxed from parallel spins. With the two compared states relaxed and with the full k-points, this state lies 19.5 meV per V below the state without moments."]}}